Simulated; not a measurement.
{"formula": "CdInPS", "space_group": "R3m", "property": "Seebeck coefficient against doping and temperature", "of": {"carriers": "electrons"}, "method": {"name": "Boltzmann equation at a constant relaxation time, on HSE06's bands with spin–orbit coupling, as our own script fitted them to its levels and r²SCAN's", "program": "The DFT code and BoltzTraP2 26.3.1"}, "notes": ["BoltzTraP2 interpolated the bands from 173 k-points that symmetry leaves distinct, and misses further points near the edges by about 1 meV.", "Each mass is that of one parabolic band with as many electrons and the same conductivity or Seebeck coefficient.", "The values without an axis are for grains of all orientations side by side.", "While one sign of carrier conducts, the coefficient depends on how the relaxation time changes with energy, and not on its length. The second set of values has scattering in proportion to the density of states, which in doped crystals missed measurements by more, nearly always falling short, and sometimes had the wrong sign.", "The highest power factor is sought among the dopings of 10¹⁷ to 10²¹ per cm³ that give the coefficient the carriers' own sign, and leave the Fermi level within 0.5 eV of the gap.", "Doping only moves the Fermi level in the static crystal's bands, which is crude at 10²¹ per cm³. Phonon drag and polarons are left out, and whether the crystal can be so doped or so heated isn't calculated.", "The remaining notes are on the crystal's structure and ground state.", "The gap in r²SCAN+rVV10 is typically 20 to 30% too narrow, by our tests."], "caution": "Some of these results are doubtful; see the notes after them.", "structure": {"cell": {"a": 4.148, "c": 20.371}, "sites": [["Cd", "3a", 0, 0, 0], ["In", "3a", 0, 0, 0.4966], ["P", "3a", 0, 0, 0.1242], ["S", "3a", 0, 0, 0.6208]], "relaxed_in": "r²SCAN+rVV10", "starting_structure": "a calculated one, made by putting other elements into a structure from the Materials Project or the Crystallography Open Database and relaxing it with the learned potential PET-OMat"}, "values": {"net_doping_per_cm3": [1e+18, 1e+19, 1e+20, 1e+21], "seebeck_coefficient_microvolt_per_K": {"300 K": [-229, -80, -22, null], "600 K": [-320, -144, -45, null], "900 K": [-376, -191, -67, null]}, "seebeck_coefficient_with_scattering_by_density_of_states_microvolt_per_K": {"300 K": [-179, -46, -5, null], "600 K": [-263, -93, -10, null], "900 K": [-314, -132, -19, null]}, "seebeck_coefficient_by_axis_microvolt_per_K": {"a": {"300 K": [-229, -79, -22, null], "600 K": [-319, -142, -44, null], "900 K": [-375, -190, -67, null]}, "c": {"300 K": [-230, -81, -23, null], "600 K": [-322, -145, -46, null], "900 K": [-379, -194, -68, null]}}, "conductivity_over_relaxation_time_1e18_per_ohm_m_s": {"300 K": [0.21, 1.9, 13, null], "600 K": [0.2, 1.8, 13, null], "900 K": [0.18, 1.7, 13, null]}, "conductivity_over_relaxation_time_by_axis_1e18_per_ohm_m_s": {"a": {"300 K": [0.22, 1.9, 13, null], "600 K": [0.2, 1.8, 13, null], "900 K": [0.18, 1.7, 12, null]}, "c": {"300 K": [0.21, 1.9, 14, null], "600 K": [0.19, 1.8, 13, null], "900 K": [0.18, 1.7, 13, null]}}, "undoped_seebeck_coefficient_microvolt_per_K": {"900 K": -542}, "undoped_seebeck_coefficient_with_scattering_by_density_of_states_microvolt_per_K": {"900 K": -861}, "undoped_seebeck_coefficient_by_axis_microvolt_per_K": {"a": {"900 K": -428}, "c": {"900 K": -826}}, "undoped_conductivity_over_relaxation_time_1e18_per_ohm_m_s": {"900 K": 0.00029}, "undoped_conductivity_over_relaxation_time_by_axis_1e18_per_ohm_m_s": {"a": {"900 K": 0.00031}, "c": {"900 K": 0.00025}}, "undoped_carriers_of_each_sign_per_cm3": {"900 K": 1300000000000000.0}, "fermi_level_above_the_conduction_band_bottom_eV": {"300 K": [0.0, 0.12, 0.47, null], "600 K": [-0.06, 0.1, 0.47, null], "900 K": [-0.14, 0.07, 0.45, null]}, "conductivity_mass_in_electron_masses": {"300 K": [0.13, 0.15, 0.22, null], "600 K": [0.14, 0.15, 0.22, null], "900 K": [0.16, 0.16, 0.22, null]}, "seebeck_mass_in_electron_masses": {"300 K": [0.12, 0.13, 0.16, null], "600 K": [0.13, 0.13, 0.16, null], "900 K": [0.13, 0.14, 0.17, null]}, "highest_power_factor_over_relaxation_time_1e10_W_per_m_K2_s": {"300 K": 1.4, "600 K": 3.8, "900 K": 6.8}, "doping_at_that_power_factor_per_cm3": {"300 K": 4e+18, "600 K": 1e+19, "900 K": 2e+19}, "seebeck_coefficient_at_that_power_factor_microvolt_per_K": {"300 K": -132, "600 K": -136, "900 K": -135}, "gap_of_these_bands_eV": 1.54}, "ground_state": {"method": "r²SCAN+rVV10", "program": "dft", "energy_above_hull_meV_per_atom": 12, "magnetic_order": "none"}, "notes_on_the_results": {"notes": ["The bands are r²SCAN's, corrected by a fit to HSE06's own levels at 58 k-points. Near the edges the fit misses a point that is left out of it by about 2 meV, on average.", "The bands have a gap of 1.54 eV, against a gap of 1.15 eV in r²SCAN with spin–orbit coupling.", "Within 0.3 eV of their bottom, the conduction bands have minima at Γ (one valley).", "The undoped values hang on the gap, and the coefficient above all on the assumption that electrons and holes have the same relaxation time. At 900 K they hold only for a perfect crystal, since a real one's defects can outnumber so few carriers. At 900 K the coefficient can be tens of μV/K off, since the sums count no state over 18 kT from the Fermi level. At 300 and 600 K the gap is too wide for the sums to give them.", "A null Seebeck coefficient at one doping is where the Fermi level would lie over 0.5 eV beyond the gap, which wasn't calculated."], "on_the_method": {"known_error": "In our only tests with gaps over 1 eV in r²SCAN, on three oxides and TiCoSb, whose gaps reach 2.2 eV, it fell short of all 14 measured coefficients, typically by a third."}}, "run_times": {"this_property": ["r²SCAN single point, 2 runs (4 atoms): 5 s (108 k-points) and 9 s (392 k-points) on 4 vCPUs (AMD EPYC).", "r²SCAN single point with band energies, 2 runs (4 atoms, 108 k-points): 5 s (bands at 3 k-points) and 8 s (bands at 68 k-points) on 4 vCPUs (AMD EPYC).", "r²SCAN+SOC single point with band energies, 4 runs (4 atoms, 108 k-points): from 11 s (bands at 18 k-points) to 23 s (bands at 69 k-points) on 4 vCPUs (AMD EPYC), summing to 63 s.", "r²SCAN+SOC single point with band energies (4 atoms, 108 k-points, bands at 86 k-points): 11 s on 16 vCPUs (AMD EPYC).", "Gaussian-process model of a hybrid's correction to the bands, 3 runs: 1 s each on 4 vCPUs (Intel Xeon), summing to 3 s.", "HSE06+SOC single point with band energies, 2 runs (4 atoms, 64 k-points, light settings): 62 s (bands at 20 k-points) and 63 s (bands at 28 k-points) on 16 vCPUs (AMD EPYC).", "BoltzTraP2, band interpolation and Boltzmann transport (4 atoms, 8 bands, 173 irreducible k-points): 13 s on 4 vCPUs (Intel Xeon).", "BoltzTraP2, band interpolation and search for valleys (4 atoms, 8 bands, 173 irreducible k-points): 16 s on 4 vCPUs (Intel Xeon).", "Together these used 44 vCPU-minutes."]}}